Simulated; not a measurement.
{"step": "Si–H + H on an anion → bare Si + H₂, in a cell of charge +1", "site": "a dangling bond on Si, backed by two O and one Ge", "place": "1.1 Å into the amorphous SiO₂ from interface 2, Ge(001) under SiO₂", "stack": "SiO₂ on Ge(001)", "series": ["H that takes the H off one passivated site (at H101, a dangling bond on Si, backed by two O and one Ge) in a stack of SiO₂ on Ge(001), by that H", "the step X–H + H on an anion → bare X + H₂, in a cell of charge +1 (X is the site's own atom), at the dangling bonds in a stack of SiO₂ on Ge(001)"], "model": "The clean cell has 201 atoms and is 11.4 × 11.4 Å in the plane. It repeats 17 Å of Ge and 12 Å of amorphous SiO₂, with no vacuum. In the plane the Ge has r²SCAN's lattice constant (a = 5.677 Å). The film is one small, fully bonded network of about 2.2 g/cm³, which stands in for the glass. The channel's atoms with one, two and three bonds to O number 2, 5 and 0 at interface 1, and 2, 6 and 0 at interface 2. The cell is one of 48 networks that were annealed by switching bonds under a model of springs, with four H atoms on chosen sorts of site. The learned potential PET-MAD relaxed the lowest, and r²SCAN chose among eight for a low energy, a clean gap, a small field in the channel and a usual density. The cell was aged until 47 anneals and pushes with PET-MAD proposed nothing that r²SCAN put 0.01 eV lower. r²SCAN then relaxed its atoms and its period. A real interface has many local structures, and this is only one.", "method": "Plane-wave PAW DFT in our DFT code, with waves that fade out about a cutoff of 510 eV and end at 561, the one k-point (¼, ¼, ¼) and 0.01 eV of Gaussian smearing. A model of springs sketched routes for this step, with its possible partners and the sides from which they meet. PET-MAD and another learned potential followed those, and proposed 7 routes. The meta-GGA r²SCAN took a single point at each one's top, and relaxed the ends of each, with all atoms free in a fixed lattice. It ran a climbing-image nudged elastic band of five inner images on 2 of them, and the one with about the lowest top is given, with a preference for the named bonds and for low ends. The screened hybrid HSE06 then relaxed that route's ends and band again. The values in the double range-separated hybrid HISS are single points on HSE06's structures. A charge's periodic images are removed by this study's own solution of Komsa and Pasquarello's model for layered dielectrics. A band edge is the bulk's in the same functional, lined up by the potential in its layer. Every functional's start, top and end were solved with a search for lower electronic states. This is one step at one site of one model, and another mechanism can be lower. The energies have no vibrations, tunnelling or temperature.", "known_errors": "Against 10 measured activation energies of H₂'s reaction with dangling bonds and of the H's loss, with zero-point terms, HSE06 was 0.35 eV off on average (16% of their size). That missed our marks, but beat predicting no change between like cases. The others' mean misses were: HISS 0.36 eV (17%), r²SCAN 0.39 eV (18%). At the Si and Ge of a channel, its barriers counted from H₂ in the gas were on average 0.33 eV too low (21%), and its energies to free an H atom 0.48 eV too high (18%). Some of the measured barriers count from H₂ dissolved in the oxide, which could move that first error by 0.1 eV (6%) either way. Those are all in Si, SiGe, SiC or SiO₂, and no other material's, passivant's or step's energy was checked. In 162 cases drawn at random, a wider search from another seed found a top over 0.1 eV lower in r²SCAN for 11, by up to 1.05 eV (65% of its barrier). In 124 cases, VASP's r²SCAN barrier on the same structures differed by 0.01 eV on average (0.9%). A site alone was relaxed once from the clean stack's structure, with no search for lower forms. ", "notes": ["In HSE06 and r²SCAN the step between the relaxed ends differs from its name, as Si100–O184 also forms.", "In r²SCAN another route's start, with the reactants placed otherwise, lies 0.49 eV under this one's, so the barrier from there is that much higher."], "conventions": "The reaction energy is the end's less the start's. Each is this route's own local minimum, with the reactants or the products side by side, and their lowest form can lie well under it. Atoms keep their numbers in the clean stack, but for added ones and the site's own H, which follow those, and z runs across the layers. Each near atom is given in one periodic image, so a bond may cross the cell's edge. An IAO charge is an atom's charge in our DFT code's intrinsic atomic orbitals. This thin cell's gap is wider than the bulk's, so it can hold a carrier on atoms that it would leave in a thick layer.", "bonds_in_HSE06": {"broken": ["Si100–H202", "O133–H203"], "formed": ["Si100–O184", "H202–H203"]}, "barrier_eV": {"HSE06": 0.65, "HISS": 0.83, "r²SCAN": 0.51}, "reverse_barrier_eV": {"HSE06": 1.24, "HISS": 1.31, "r²SCAN": 1.24}, "reaction_energy_eV": {"HSE06": -0.59, "HISS": -0.48, "r²SCAN": -0.73}, "eV over the neutral dangling bond alone, H₂ in the gas and a hole at the valence edge of Ge": {"start": {"HSE06": -0.64, "HISS": -0.9, "r²SCAN": -0.34}, "top": {"HSE06": 0.01, "HISS": -0.07, "r²SCAN": 0.17}, "end": {"HSE06": -1.23, "HISS": -1.38, "r²SCAN": -1.07}}, "agreement_of_the_functionals": {"spread_of_the_barrier": "0.32 eV, or 49% of HSE06's barrier", "all_give_the_reaction_energy_one_sign": true}, "paths": {"HSE06": {"distance_along_it_angstrom": [0.0, 0.82, 1.9, 2.91, 3.94, 4.7, 5.58], "uncorrected_energy_eV": [0.0, 0.67, 0.33, 0.25, -0.46, -0.46, -0.47], "lengths_angstrom": {"Si100–O184": [4.08, 3.99, 3.47, 2.53, 1.75, 1.75, 1.75], "Si100–H202": [1.51, 1.75, 2.1, 2.64, 3.2, 3.23, 3.61], "O133–H203": [0.98, 1.4, 2.22, 2.42, 2.49, 2.53, 3.11], "H202–H203": [1.74, 0.94, 0.76, 0.75, 0.75, 0.75, 0.75]}}, "r²SCAN": {"distance_along_it_angstrom": [0.0, 0.8, 2.26, 3.25, 4.33, 5.38, 6.55], "uncorrected_energy_eV": [0.0, 0.53, 0.21, -0.39, -0.61, -0.6, -0.61], "lengths_angstrom": {"Si100–O184": [4.08, 3.99, 3.09, 1.89, 1.75, 1.74, 1.74], "Si100–H202": [1.51, 1.75, 2.31, 2.93, 3.42, 3.15, 3.65], "O133–H203": [0.99, 1.4, 2.31, 2.42, 2.61, 2.51, 3.11], "H202–H203": [1.73, 0.94, 0.75, 0.74, 0.74, 0.74, 0.74]}}}, "hydrogen's_vibrations_in_r²SCAN": {"moving_atoms_with_all_others_held": ["H202", "H203"], "harmonic_modes_per_cm": {"start": [441, 712, 808, 1177, 1975, 3255], "top": [343, 568, 688, 1096, 1210, 1806], "end": [113, 121, 146, 236, 319, 4374]}, "note": "The top's unstable mode needs atoms that are held here, so it isn't among these, and the top's zero-point term keeps a mode too many.", "zero_point_energy_to_add_eV": {"barrier": {"H": -0.165, "D": -0.117}, "reverse_barrier": {"H": 0.025, "D": 0.018}, "reaction_energy": {"H": -0.19, "D": -0.134}}}, "rates": {"about": "Estimates as (kT/h) exp(−barrier/kT), with any zero-point term above, and with no entropy or tunnelling. They are for atoms that already lie as at that end, so the supply of a reactant isn't in them. A barrier under 0.15 eV has none, nor has a path with no top between its ends, or an end that is held or that lies over a dip. The isotope ratio is from the harmonic partition functions of the modes above. An error of 0.1 eV is a factor of 18 at 125 °C, and of 6 at 400 °C.", "forward at 125 °C": {"log10_per_second": {"HSE06": 6.8, "HISS": 4.5, "r²SCAN": 8.6}, "spread_in_decades": 4.1, "rate_over_that_with_D_for_every_moving_H": 3.6}, "forward at 400 °C": {"log10_per_second": {"HSE06": 9.5, "HISS": 8.2, "r²SCAN": 10.6}, "spread_in_decades": 2.4, "rate_over_that_with_D_for_every_moving_H": 1.9}, "reverse at 125 °C": {"log10_per_second": {"HSE06": -3.1, "HISS": -4.0, "r²SCAN": -3.1}, "spread_in_decades": 0.9, "rate_over_that_with_D_for_every_moving_H": 1.8}, "reverse at 400 °C": {"log10_per_second": {"HSE06": 3.7, "HISS": 3.2, "r²SCAN": 3.7}, "spread_in_decades": 0.5, "rate_over_that_with_D_for_every_moving_H": 1.6}}, "electrons_in_HSE06": {"gap of Ge, eV": 0.67, "start": {"iao_charges": {"H202": -0.23, "H203": 0.44, "Si100": 1.22, "O133": -0.74}}, "top": {"iao_charges": {"H202": -0.19, "H203": 0.28, "Si100": 1.31, "O133": -0.83}}, "end": {"iao_charges": {"H202": 0.03, "H203": -0.03, "Si100": 1.46, "O133": -0.92}}}, "ends_in_HSE06": {"start": [{"atom": "H202", "bonds_angstrom": {"Si100": 1.509}}, {"atom": "H203", "bonds_angstrom": {"O133": 0.981}}, {"atom": "Si100", "bonds_angstrom": {"H202": 1.509, "O150": 1.59, "O140": 1.625, "Ge8": 2.369}, "bond_angles_degrees": [97.3, 107.1, 109.1, 109.7, 113.7, 119.5]}, {"atom": "O133", "bonds_angstrom": {"H203": 0.981, "Si111": 1.743, "Si130": 1.748}, "bond_angles_degrees": [115.0, 115.5, 129.2]}], "end": [{"atom": "H202", "bonds_angstrom": {"H203": 0.746}}, {"atom": "H203", "bonds_angstrom": {"H202": 0.746}}, {"atom": "Si100", "bonds_angstrom": {"O140": 1.586, "O150": 1.588, "O184": 1.747, "Ge8": 2.43}, "bond_angles_degrees": [99.4, 106.3, 107.5, 111.6, 111.9, 120.1]}, {"atom": "O133", "bonds_angstrom": {"Si111": 1.61, "Si130": 1.612}, "bond_angles_degrees": [132.5]}]}, "near_atoms_in_HSE06_angstrom": {"start": {"H203": [0.27, -0.26, -0.43], "H202": [-0.34, 0.6, 0.97], "O133": [0.61, -0.76, -1.2], "Si130": [-0.17, -2.3, -1.49], "Si100": [-1.36, 1.16, 1.92], "Si111": [1.77, 0.09, -2.18], "O192": [-2.43, 0.42, -1.08], "O188": [1.95, 1.46, -1.38], "O168": [-1.72, -2.02, -1.53], "O143": [0.21, -3.21, -0.24], "O140": [-2.47, 1.94, 1.02], "O183": [-1.85, -2.45, 1.23], "O150": [-1.96, 0.0, 2.82], "Si113": [-2.9, 1.87, -0.54], "Si125": [-2.99, -1.03, -1.48], "O153": [1.02, 0.32, -3.58], "Si106": [3.0, 2.14, -0.34], "O190": [3.55, 0.94, 0.59], "O182": [3.05, -0.87, -2.18], "O138": [0.34, -2.66, -2.95], "O155": [1.23, -2.06, 3.34], "Ge8": [-0.24, 2.33, 3.65], "O145": [0.71, 3.63, 2.84], "Ge3": [2.41, -0.99, 4.12], "Ge7": [-3.14, -0.91, 3.77], "O184": [-4.44, 3.44, 3.34], "O148": [-2.8, 5.46, 2.55], "Ge5": [-3.39, 4.69, 4.02], "Ge4": [-5.57, 2.28, 4.02]}, "top, those over 0.1 Å from the start": {"H203": [0.0, 0.0, 0.0], "H202": [-0.3, 0.44, 0.77], "O133": [0.52, -0.67, -1.11], "Si130": [-0.17, -2.18, -1.46], "Si111": [1.66, 0.08, -2.09]}, "end, those over 0.1 Å from the start": {"H203": [0.24, 0.12, 1.73], "H202": [0.31, 0.31, 1.01], "O133": [0.7, -0.81, -1.2], "Si130": [-0.09, -2.19, -1.44], "Si100": [-2.54, 1.95, 2.51], "O192": [-2.54, 0.44, -0.85], "O168": [-1.67, -1.96, -1.44], "O140": [-2.7, 2.32, 0.98], "O183": [-1.87, -2.51, 1.35], "O150": [-2.68, 0.39, 2.75], "Si113": [-2.98, 1.95, -0.58], "Si125": [-2.96, -1.02, -1.38], "O182": [3.12, -0.78, -2.19], "O138": [0.28, -2.75, -2.9], "O155": [1.35, -2.14, 3.26], "Ge8": [-0.42, 2.33, 3.65], "O145": [0.58, 3.47, 2.7], "Ge7": [-3.25, -0.93, 3.79], "O184": [-3.76, 2.85, 3.37], "O148": [-2.8, 5.24, 2.44], "Ge5": [-3.21, 4.65, 4.03], "Ge4": [-5.45, 2.11, 4.02]}}, "other_routes_in_r²SCAN": ["Its top lies 0.01 eV over the given one's, and in it Si100–O184 also forms."], "run_times": ["r²SCAN relaxation in our DFT code (201 atoms): 65 s on 16 vCPUs (AMD EPYC).", "r²SCAN single point with a search for lower states in our DFT code, 2 runs (200 to 201 atoms): 143 to 608 s each on 16 vCPUs (AMD EPYC, Intel Xeon).", "sketches of the reaction's routes from a model of springs: 5 s on 2 vCPUs (AMD EPYC).", "searches for saddles and their ends with a learned potential, and not DFT (202 atoms): 38 s on one shared H100.", "r²SCAN single point in our DFT code, 7 runs (202 atoms): 38 to 98 s each on 16 vCPUs (AMD EPYC, Intel Xeon).", "r²SCAN relaxation of a reaction's end in our DFT code, 15 runs (200 to 202 atoms): 91 to 541 s each on 16 vCPUs (AMD EPYC, AMD EPYC 9755, Intel Xeon, Intel Xeon 6975P-C).", "search of the reaction's routes with the learned potential PET-MAD (202 atoms): 754 s on 16 vCPUs (AMD EPYC).", "r²SCAN elastic band in our DFT code, 2 runs (202 atoms): 1,546 to 1,939 s each on 16 vCPUs (AMD EPYC, Intel Xeon).", "r²SCAN single point with a search for lower states in our DFT code, 3 runs (202 atoms): 13 to 20 s each on one H100.", "HSE06 relaxation in our DFT code (201 atoms): 404 s on 16 vCPUs (AMD EPYC).", "HSE06 single point with a search for lower states in our DFT code (201 atoms): 45 s on one H200.", "HSE06 relaxation of a reaction's end in our DFT code, 3 runs (200 to 202 atoms): 18 to 23 s each on one H100.", "HSE06 elastic band in our DFT code (202 atoms): 174 s on one H100.", "HSE06 single point with a search for lower states in our DFT code, 4 runs (200 to 202 atoms): 40 to 78 s each on one H100.", "HISS single point with a search for lower states in our DFT code, 4 runs (200 to 202 atoms): 54 to 80 s each on one H100.", "HISS single point with a search for lower states in our DFT code (201 atoms): 64 s on one H200.", "r²SCAN displacements of hydrogen in our DFT code, 3 runs (202 atoms): 404 to 1,415 s each on 16 vCPUs (AMD EPYC, Intel Xeon, Intel Xeon 6975P-C)."]}